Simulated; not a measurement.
{"step": "HfCpCl2* → HfCpCl* + Cl*", "abbreviations": {"Cp": "cyclopentadienyl, C5H5"}, "face": "HfN(100)", "about": "Part of a network of reactions for the thermal atomic layer deposition of HfN on itself. The slab was cut from the crystal at rev-vdW-DF2's lattice (a = 4.529 Å), and is 6.9 Å thick, with its lowest 50% of atoms held and Hf and N outermost. In rev-vdW-DF2 it had the lowest surface energy of 6 endings with the film's own formula, of 6 low-index faces that aren't polar, each in its smallest cell. In rev-vdW-DF2's tests of this slab with Cl, CO and an adatom, a finer k-mesh than the energies' moved an energy of adsorption by up to 0.02 eV (1.1%), a wider cell (where the site was the same) by 0.01 eV (0.6%), and more held layers by 0.07 eV (3.0%), where the percentages are of those energies' mean size. Its low work function can bring the program's warning of density in the vacuum, but 7.5 Å more vacuum moved the energies of NH₃, NH₂ and Br by at most 0.001 eV (0.1% of their binding). Vibrations are taken on a rigid slab, so by the reduced mass the stretch of a bond to one of its N, other than H's, can be a quarter or more too low.", "method": "Plane-wave PAW DFT in our DFT code. rev-vdW-DF2 made the structures and vibrations, from starts that learned potentials proposed, and r²SCAN+rVV10, optB88-vdW and RPBE are single points on those structures. optB88-vdW is close kin to rev-vdW-DF2, so their agreement shows little, and RPBE has no dispersion, so it binds large fragments too weakly. A star marks what is adsorbed. Each fragment is alone in its cell on a clean face, where a film that grows is crowded and rough. Energies are electronic, with no zero-point energy unless they say so. The slab is Hf40N40, with its lowest 40 atoms held, in a cell of 1.03 nm² by 25 Å, with a dipole correction. Its k-mesh is 2×2 shifted for structures and 3×3 for energies, which are extrapolated from a Gaussian smearing of 0.2 eV. Each energy had a search for lower electronic states. rev-vdW-DF2's also tested for a magnet, and the other methods have spin only where it found one. Wavenumbers are with the slab held still, so by the reduced mass the stretch of a bond to one of its atoms is too low, by up to about half where that atom is much the lighter. Reactants and products are each at their lowest found, and apart, from runs that aren't among those timed here. Atoms count as bonded within 1.22 times the sum of their covalent radii plus 0.1 Å, and hollows of different stacking aren't told apart.", "search": "The learned potential PET-MAD began 18 scans and 40 guesses with the bonds half made, and refined the lowest, which it also tried at 24 other places. Another learned potential climbed from 32 copies of the lowest tops. DFT tried 1 of the lowest paths, and a lower one may exist. Moves between sites and conformers are taken to be faster than the step. One calculator jumped between all these structures, which is the likely cause of any warning on its trajectory's energy.", "known_errors": ["Against 15 barriers of small molecules on Ru, Rh, Ir and NiAl, derived from measurements (three are those of functionals that match molecular beams, one of them RPBE), the mean absolute error was 0.41 eV (46% of the mean size) in rev-vdW-DF2, 0.50 (55%) in r²SCAN+rVV10, 0.35 (39%) in optB88-vdW and 0.16 (18%) in RPBE. On average rev-vdW-DF2 put the 7 from the gas 0.56 eV (77%) too low, the 5 splittings on the surface 0.29 eV (31%) too low and the 3 recombinations 0.28 eV (22%) too high. In rev-vdW-DF2, 29 differences between them of over 0.2 eV (0.87 on average) were 58% off, and 86% had the right sign. So rev-vdW-DF2 missed our pass mark (0.2 eV and 25%, with differences under 50% off and 85% right in sign). RPBE met it. Trends between faces are barely tested. No measured case had a halogen, a precursor or a large ligand, or was on Mo or a silicide.", "In all 26 whole reactions that were checked against tabulated enthalpies (of metal halides, carbonyls and RuO₄), all four methods put the way from the gaseous precursor to the film too far uphill, by a mean 1.6 to 1.9 eV a molecule (47% to 57% of the mean size). Their spread doesn't show this error, and how it's shared among the steps is unknown.", "A random 162 steps were searched again on PET-MAD alone, about three times as hard and from another seed. In rev-vdW-DF2 its top was over 0.1 eV lower (about 14% of a typical barrier) in 24, and that much higher in 11. Only 10 of the lower ones were converged saddles that lead to the products, and those were at most 0.5 eV lower.", "As a test of the program alone, VASP made r²SCAN+rVV10 single points on the same structures for 1099 steps of smaller fragments without spin. Its barriers differed from our DFT code's by a mean 0.004 eV (0.6% of their mean size), and by at most 0.03."], "outcome": "The top is a saddle that was converged on DFT's forces, with a negative curvature along its mode. DFT relaxations from its two sides gave the structures before and after it. Those could stop at 0.05 eV/Å, so either may be a shelf and no true minimum.", "top_above_the_reactants_eV": {"rev-vdW-DF2": 0.48, "r²SCAN+rVV10": 0.44, "optB88-vdW": 0.44, "RPBE": 0.53, "range": "0.09 eV, 19% of their mean size (0.04 eV without RPBE)"}, "reaction_energy_eV": {"rev-vdW-DF2": 0.04, "r²SCAN+rVV10": -0.1, "optB88-vdW": -0.01, "RPBE": -0.15, "range": "0.19 eV, of values near zero (0.14 eV without RPBE)", "signs": "differ"}, "rates": {"about": "By transition-state theory, at kT/h over the highest in free energy of the top and the two sides, with no tunnelling, diffusion or count of equivalent paths. Where two fragments meet, a constant is per site, and is to be multiplied by both coverages. The adsorbate's atoms vibrate harmonically on a rigid slab, with imaginary modes and those under 50 cm⁻¹ raised to that, which understates the entropy of what is loosely bound.", "°C": [200, 300, 400], "forward": {"rev-vdW-DF2_zero_point_change_to_the_top_eV": -0.01, "rev-vdW-DF2_prefactor_over_the_top_at_300_°C_per_s": "1.6e+12", "log10_rate_constant_per_s": {"rev-vdW-DF2": [7.2, 8.1, 8.7], "r²SCAN+rVV10": [7.6, 8.4, 9.0], "optB88-vdW": [7.6, 8.4, 9.0], "RPBE": [6.7, 7.7, 8.3], "range": [0.9, 0.7, 0.7], "range_without_RPBE": [0.4, 0.3, 0.3]}}, "backward": {"rev-vdW-DF2_zero_point_change_to_the_top_eV": 0.0, "rev-vdW-DF2_prefactor_over_the_top_at_300_°C_per_s": "1.4e+12", "log10_rate_constant_per_s": {"rev-vdW-DF2": [7.4, 8.3, 8.8], "r²SCAN+rVV10": [6.4, 7.4, 8.1], "optB88-vdW": [7.3, 8.2, 8.8], "RPBE": [5.0, 6.3, 7.1], "range": [2.4, 2.0, 1.7], "range_without_RPBE": [1.0, 0.9, 0.7]}}}, "in_rev-vdW-DF2": {"apart": {"HfCpCl2*": "Hf to 4 Hf and 1 N; Cl to 1 Hf (×2)", "HfCpCl*": "Hf to 4 Hf and 1 N; C to 1 Hf; Cl to 1 Hf", "Cl*": "Cl to 1 Hf"}, "along_the_path": {"before": {"eV_against_the_top_on_the_structures_mesh": -0.43, "parting_Hf1–Cl13_Å": 2.54, "bonded": "Hf to 4 Hf and 1 N; Cl to 1 Hf (×2)"}, "top": {"eV_against_the_top_on_the_structures_mesh": 0.0, "parting_Hf1–Cl13_Å": 3.37, "bonded": "Hf to 4 Hf and 1 N; C to 1 Hf; Cl to 1 Hf (×2)"}, "after": {"eV_against_the_top_on_the_structures_mesh": -0.38, "parting_Hf1–Cl13_Å": 4.95, "bonded": "Hf to 4 Hf and 1 N; C to 1 Hf; Cl to 1 Hf (×2)"}}, "at_the_top": {"bonds_to_the_slab_Å": {"Hf1–N(s)": [2.14], "Hf1–Hf(s)": [3.08, 3.12, 3.2, 3.24], "C6–Hf(s)": [2.71], "Cl12–Hf(s)": [2.61], "Cl13–Hf(s)": [2.6]}, "own_bonds_Å": {"Hf1–C2": 2.51, "Hf1–C4": 2.44, "C2–C4": 1.42, "Hf1–C6": 2.41, "C4–C6": 1.44, "Hf1–C8": 2.47, "C6–C8": 1.44, "Hf1–C10": 2.53, "C2–C10": 1.42, "C8–C10": 1.42, "Hf1–Cl12": 2.49}, "bader_charge_e": -0.74, "bader_charges_e": {"Hf1": 1.4, "C2": -0.14, "C4": -0.16, "C6": -0.33, "C8": -0.16, "C10": -0.14, "Cl12": -0.71, "Cl13": -0.74}, "work_function_eV": {"clean": 2.87, "with_it": 3.48}, "d_band_centre_of_the_bonded_atoms_when_clean_eV": 1.44, "largest_move_of_a_slab_atom_Å": 0.19, "wavenumbers_cm-1": "65i 51 68 83 89 94 110 117 140 185 219 253 261 275 305 584 586 744 756 778 805 822 864 872 962 983 1037 1048 1092 1224 1314 1347 1397 1408 2947 3124 3135 3147 3151", "structure_Å": "Hf1 0.00 0.00 2.12; C2 0.09 -1.09 4.38; H3 0.90 -0.82 5.06; C4 0.16 -2.09 3.38; H5 0.99 -2.75 3.19; C6 -1.10 -2.08 2.66; H7 -1.48 -2.93 2.09; C8 -1.93 -1.06 3.26; H9 -2.96 -0.84 2.99; C10 -1.18 -0.46 4.30; H11 -1.52 0.37 4.92; Cl12 1.11 2.19 2.57; Cl13 3.27 -0.75 2.39; Hf(s) -1.97 1.04 -0.01; Hf(s) 1.16 2.05 -0.04; Hf(s) 2.24 -1.05 0.03; Hf(s) -0.89 -2.07 -0.04; N(s) 0.15 0.00 -0.01"}}, "run_times": ["a search for a fragment's poses with the learned potential PET-MAD (93 atoms): 794 s on 16 vCPUs (Intel Xeon).", "a search for a step's saddles with the learned potential PET-MAD (93 atoms): 1,789 s on 16 vCPUs (Intel Xeon).", "rev-vdW-DF2 search for a saddle and its ends in our DFT code, with the learned potential PET-MAD choosing the steps (93 atoms): 605 s on 16 vCPUs (AMD EPYC).", "rev-vdW-DF2 relaxation of a slab in our DFT code (80 atoms): 41 s on 16 vCPUs (AMD EPYC).", "rev-vdW-DF2 single point on a slab in our DFT code, with a search for lower electronic states, 3 runs (80 to 93 atoms): 50 to 641 s each on 16 vCPUs (AMD EPYC, Intel Xeon).", "r²SCAN+rVV10 single point on a slab in our DFT code, with a search for lower electronic states, 2 runs (80 to 93 atoms): 185 to 410 s each on 16 vCPUs (AMD EPYC, Intel Xeon).", "optB88-vdW single point on a slab in our DFT code, with a search for lower electronic states, 2 runs (80 to 93 atoms): 68 to 83 s each on 16 vCPUs (AMD EPYC).", "RPBE single point on a slab in our DFT code, with a search for lower electronic states, 2 runs (80 to 93 atoms): 60 to 112 s each on 16 vCPUs (AMD EPYC).", "searches for saddles and their ends with a learned potential, and not DFT (93 atoms): 21 s on one shared H100.", "rev-vdW-DF2 force constants of an adsorbate by finite differences in our DFT code, 3 runs (93 atoms): 479 to 663 s each on 16 vCPUs (AMD EPYC)."]}